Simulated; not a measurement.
{"formula": "BaSr5As4", "space_group": "C2/m", "property": "band gap under pressure", "method": {"name": "r²SCAN+rVV10, from cells of slightly less and more volume with the shape and atoms relaxed, at 0 K", "program": "dft", "known_error": "In our tests of r²SCAN on nine mostly stiff crystals without moments, the gap's dE/d ln V was on average 1.0 eV from the measured one and its dE/dP 7 meV per GPa, though a soft crystal's error per GPa can be many times that."}, "caution": "Some of these results are doubtful; see the notes after them.", "values": {"gap_slope_with_pressure_meV_per_GPa": -124, "gap_slope_with_log_volume_eV": 3.92, "least_direct_gap_slope_with_log_volume_eV": -0.32, "hydrostatic_bulk_modulus_GPa": 31.7}, "structure": {"cell": {"a": 16.491, "b": 5.185, "c": 7.784, "beta": 90.04}, "sites": [["Ba", "2a", 0, 0, 0], ["Sr", "2c", 0, 0, 0.5], ["Sr", "4i", 0.3397, 0, -0.0129], ["Sr", "4i", 0.3404, 0, 0.5194], ["As", "4i", 0.1896, 0, 0.2497], ["As", "4i", 0.4771, 0, 0.256]], "relaxed_in": "r²SCAN+rVV10", "starting_structure": "a calculated one from the Alexandria database"}, "ground_state": {"method": "r²SCAN+rVV10", "program": "dft", "energy_above_hull_meV_per_atom": 74, "band_gap_eV": 0.18, "magnetic_order": "none"}, "notes_on_the_results": {"notes": ["With 1% less and more volume (steps of 0.01 in ln V), and the shape and atoms relaxed, the pressure changes by +0.33 and −0.30 GPa, which is a bulk modulus of 31.7 GPa. Each 1% of volume changes a by 0.71%, b by 0.01% and c by 0.28%, and the angles too.", "The r²SCAN+rVV10 gap changes by −38 meV when squeezed and by +41 meV when stretched, so dE/d ln V is 3.92 eV and dE/dP is −123.5 meV per GPa.", "The least direct gap changes by +4 meV when squeezed and by −2 meV when stretched, so its dE/d ln V is −0.32 eV and its dE/dP is 10.0 meV per GPa.", "A slope of under 1 eV in the volume is within the method's error, so even its sign is unsure.", "The remaining notes are on the crystal's structure and ground state.", "In r²SCAN+rVV10, a gap as narrow as this crystal's is often half the real one, or less."]}, "run_times": {"this_property": ["r²SCAN+rVV10 relaxation in a fixed cell, 9 runs (10 atoms, 128 k-points): from 10 s (1 step) to 20 s (4 steps) on 16 vCPUs, summing to 2.4 min.", "r²SCAN+rVV10 single point with band energies, 3 runs (10 atoms, 72 k-points, bands at 114 k-points): 12 to 15 s each on 16 vCPUs (AMD EPYC), summing to 41 s.", "Together these used 49 vCPU-minutes."]}}